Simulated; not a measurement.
{"formula": "Hf6FeCo5", "space_group": "Immm", "property": "plasma frequency and Fermi velocity", "method": {"name": "r²SCAN", "program": "The DFT code and BoltzTraP2 26.3.1", "known_error": "In our tests on 28 metals, its plasma frequencies missed the measured ones by 13% in the median and were mostly too high, most of all in the magnets Fe and FeSn, at 1.7 and 2.6 times the measured."}, "notes": ["BoltzTraP2 interpolated the bands from 9786 irreducible k-points. The sums over the Fermi surface are at 300 K, without spin–orbit coupling. The plasma frequency is Drude's, unscreened. All electrons are taken to have one mean free path λ, which isn't calculated. Correlations that make electrons heavier are left out.", "These are the figures of the magnetic order that is given, and can change much with that order.", "The remaining notes are on the crystal's structure and ground state.", "r²SCAN puts the magnetic metals Cr, Fe and Co too low in energy beside many of their compounds, so one that has been made can seem unstable, most of all where that element is among its competing phases.", "r²SCAN can give a metal moments that are too large, or that the real one lacks, and can choose the wrong order."], "values": {"plasma_frequency_eV": 3.93, "rms_fermi_velocity_1e5_m_per_s": 4.9, "resistivity_times_mean_free_path_1e-16_ohm_m2": 16.6, "lowest_plasma_frequency_eV": 3.65, "highest_plasma_frequency_eV": 4.24, "resistivity_times_mean_free_path_along_best_axis_1e-16_ohm_m2": 14.5, "resistivity_times_mean_free_path_along_worst_axis_1e-16_ohm_m2": 19.4, "spin_polarisation_of_current_percent": 55}, "structure": {"cell": {"a": 4.477, "b": 6.329, "c": 13.432}, "sites": [["Hf", "4g", 0, 0.2479, 0], ["Hf", "8l", 0, 0.2512, 0.3344], ["Fe", "2b", 0, 0.5, 0.5], ["Co", "2c", 0.5, 0.5, 0], ["Co", "4i", 0, 0, 0.1671], ["Co", "4j", 0.5, 0, 0.3337]], "relaxed_in": "r²SCAN", "starting_structure": "a calculated one from the Alexandria database"}, "ground_state": {"method": "r²SCAN", "program": "dft", "energy_above_hull_meV_per_atom": 3, "magnetic_order": "ferromagnetic"}, "notes_on_the_results": {"notes": ["The plasma frequency is 4.24 eV along b, 3.86 along a and 3.65 along c, with a root mean square of 3.93.", "The resistivity times λ is 14.5 × 10⁻¹⁶ Ω m² along b, 16.7 along a and 19.4 along c, with a harmonic mean of 16.6.", "The mean plasma frequency is 3.45 eV for the majority spin and 1.86 eV for the minority spin, which add in squares. In these sums the two spins have 0.31 and 0.08 states per eV and atom, with root-mean-square velocities of 4.81 and 5.27 × 10⁵ m/s. With one relaxation time, the current's spin polarisation is 55%, in favour of the majority spin."]}, "run_times": {"this_property": ["r²SCAN single point with band energies, 41 runs (12 atoms, 480 k-points, spin-polarised): from 49 s (bands at 413 k-points) to 3.9 min (bands at 393 k-points) on 16 vCPUs, summing to 62 min.", "BoltzTraP2, band interpolation and Boltzmann transport, 4 runs (12 atoms): from 7 s (16 bands, 77 irreducible k-points) to 14 s (16 bands, 1,178 irreducible k-points) on 4 vCPUs (Intel Xeon), summing to 42 s.", "BoltzTraP2, band interpolation and Boltzmann transport, 2 runs (12 atoms, 16 bands): 41 s (3,306 irreducible k-points) and 5.4 min (9,786 irreducible k-points) on 32 vCPUs (Intel Xeon).", "Together these used 20 vCPU-hours."]}}